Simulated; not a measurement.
{"formula": "K4Mo2O6S2·3H2O", "space_group": "C2/c", "property": "relaxed structure and formation energy", "method": {"name": "r²SCAN", "program": "dft", "known_error": "On oxides and halides in our tests, it missed measured formation enthalpies by 0.07 eV per atom and volumes by 1% on average. Its competing phases and elements may have used any of our builds. Put on one zero, their energies agreed within 0.13 meV per atom in nine of ten, but about one magnetic run in fifty ended in another state."}, "notes": ["A learned potential took the relaxation's first steps, and DFT finished it. No distortion of lower symmetry was looked for, except any that an order of spins or orbitals brings, so the crystal may be unstable against one.", "The hull is built from a list of measured and predicted phases of these elements, in the same method. Most of those were relaxed by a learned potential and then loosely by DFT, which in a few left the potential's cell as it was.", "In our tests the cohesive energies of 22 transition metals missed by 0.4 eV per atom on average, and a compound carries its elements' errors in proportion.", "The formation energy leaves out zero-point energy, which matters with so much hydrogen.", "A label such as K1 counts that element's sites, in the structure's order.", "Our list of phases has no other structure of this formula, so none was compared.", "In a wide-gap oxide of Ti, V, Nb, Ta, Mo or W, the gap in r²SCAN is typically 0 to 15% below the measured edge of absorption, by our tests."], "values": {"formation_energy_eV_per_atom": -1.626, "energy_above_hull_meV_per_atom": 0, "cohesive_energy_eV_per_atom": 4.24, "band_gap_eV": 3.59, "gap_is_direct": false, "least_direct_gap_eV": 3.6, "density_g_per_cm3": 2.48, "volume_Å3_per_atom": 16.35, "magnetic_order": "none", "dimensions_of_bonding": 3, "is_polar": false, "nearest_neighbours_Å": {"O–H": 0.97, "Mo–O": 1.75, "Mo–S": 2.24, "K–O": 2.71}, "neighbours": {"K1 and K2": "5 O at 2.71 to 2.94 Å and 2 S at 3.28 to 3.63 Å [more S from 3.84 Å]", "Mo": "3 O (1 at 1.75 and 2 at 1.76 Å) and 1 S at 2.24 Å [MoO₃S tetrahedron]", "O1 and O4": "2 H at 0.97 to 0.98 Å (101 to 104° apart) and 2 K at 2.71 to 2.86 Å (K–O–K 95 to 110°)", "O2": "1 H at 1.75 Å (bonded to another atom), 1 Mo at 1.76 Å and 2 K at 2.72 and 2.79 Å", "O3": "1 Mo at 1.76 Å and 2 K at 2.74 and 2.94 Å", "O5": "1 Mo at 1.75 Å and 3 K (1 at 2.77, 1 at 2.85 and 1 at 2.88 Å)", "H1 and H3": "1 O at 0.98 Å, facing 1 O at 1.75 to 1.78 Å (O–H···O 170 to 177°)", "H2": "1 O at 0.97 Å, facing 1 S at 2.29 Å (O–H···S 162°)", "S": "1 Mo at 2.24 Å and 4 K at 3.28 to 3.63 Å"}, "shortest_distances_of_other_pairs_Å": {"K–Mo": 3.57}, "lowest_mixture_of_other_formulas": [{"formula": "K2MoO3S", "space_group": "C2/m", "share_of_atoms": 0.609, "formation_energy_eV_per_atom": -1.998, "structure_is_from": "the Materials Project"}, {"formula": "H2O", "space_group": "Cmc2_1", "share_of_atoms": 0.391, "formation_energy_eV_per_atom": -1.045, "structure_is_from": "the Materials Project"}], "energy_above_that_mixture_meV_per_atom": -1}, "structure": {"cell": {"a": 9.867, "b": 8.356, "c": 18.492, "beta": 99.34}, "sites": [["K", "8f", 0.0677, 0.1944, 0.0611], ["K", "8f", 0.2067, 0.0134, 0.7861], ["Mo", "8f", 0.0757, 0.3842, 0.8794], ["O", "4e", 0, 0.2097, 0.25], ["O", "8f", 0.0201, 0.4425, 0.1493], ["O", "8f", 0.1627, 0.4097, 0.9693], ["O", "8f", 0.1949, 0.1148, 0.4286], ["O", "8f", 0.1993, 0.3431, 0.8241], ["H", "8f", 0.0042, 0.2844, 0.2096], ["H", "8f", 0.2378, 0.304, 0.5789], ["H", "8f", 0.2455, 0.0446, 0.4659], ["S", "8f", 0.0647, 0.1728, 0.6235]], "relaxed_in": "r²SCAN", "before_relaxation": {"source": "a calculated one from the Materials Project", "space_group": "C2/c", "cell": {"a": 10.066, "b": 8.472, "c": 19.033, "beta": 99.31}, "sites": [["K", "8f", 0.0657, 0.196, 0.0604], ["K", "8f", 0.208, 0.0145, 0.785], ["Mo", "8f", 0.0757, 0.3835, 0.879], ["O", "4e", 0, 0.2075, 0.25], ["O", "8f", 0.0198, 0.4425, 0.15], ["O", "8f", 0.1609, 0.4104, 0.9681], ["O", "8f", 0.197, 0.1174, 0.4297], ["O", "8f", 0.2, 0.343, 0.8246], ["H", "8f", 0.0075, 0.2815, 0.2105], ["H", "8f", 0.2366, 0.3011, 0.5771], ["H", "8f", 0.247, 0.0461, 0.466], ["S", "8f", 0.0626, 0.1729, 0.6243]]}}, "notes_on_the_results": {"notes": ["The formation energy is relative to bcc K, bcc Mo, O₂ molecules, H₂ molecules and orthorhombic S₈.", "The relaxed crystal is itself among the listed phases, one from the Materials Project, and the Materials Project or the COD lists a sample in its space group.", "No moments survive from a start with parallel spins.", "The band gap is indirect, from Γ to the zone-boundary point k = (0.5, 0.5, 0). The least direct gap lies at the zone-boundary point k = (0.5, 0.5, 0). Here k is in the reciprocal axes of the conventional cell."]}, "run_times": {"relaxation_and_ground_state": ["The learned potential PET-MAD, first guess at the structure, which DFT may not use (46 atoms): 21 s on 4 vCPUs (AMD EPYC).", "r²SCAN single point, 2 runs (46 atoms): 14 s (15 k-points, spin-polarised) and 19 s (64 k-points) on 16 vCPUs (AMD EPYC).", "r²SCAN relaxation (46 atoms, 15 k-points, 6 steps): 15 s on 16 vCPUs (AMD EPYC).", "r²SCAN single point with band energies, 2 runs (46 atoms, 15 k-points): 18 s (bands at 25 k-points) and 24 s (bands at 50 k-points) on 16 vCPUs (AMD EPYC).", "Together these used 25 vCPU-minutes."]}}